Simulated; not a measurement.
{"formula": "CaCO3", "space_group": "Pnma", "property": "point defect", "of": {"defect": "interstitial Li"}, "method": {"name": "r²SCAN supercell at one k-point, searched from several starting structures in PBEsol, corrected for its size, and set against HSE06's band edges", "program": "VASP 6.6.1, with our DFT code for the band edges and the permittivity, and pydefect 0.10.1 for the correction"}, "notes": ["Charges from +1 to −1 were calculated, in a supercell of 80 atoms whose images lie 9.9 Å apart. There, at one mean-value k-point, away from Γ, VASP relaxed seven defect structures with PBEsol, and then, with r²SCAN, the best at each charge that the defect held. A relaxation stops, often at its first step in the second functional, once it is predicted to gain under 4 meV more in the first or 8 meV in the second, and that gain is counted. One that runs out of steps may have up to 50 meV left. The size correction (after Kumagai and Oba) uses a static permittivity of 6.9 to 12.1 by axis.", "Only its likeliest places were calculated, so a lower one may have been missed. Only the nearest neighbours are listed, so longer bonds may be left out. HSE06 often makes so wide a gap too narrow, by a few tenths of an eV or, in the widest, by over 2 eV, so levels may lie further from one edge or both than is given, and one just inside the true gap may be missed. The edges' error also passes into the formation energies of charged states, and of those with a shallow or localised carrier.", "The remaining notes are on the crystal's structure and ground state.", "The gap in r²SCAN is typically 20 to 30% too narrow, by our tests."], "caution": "Some of these results are doubtful; see the notes after them.", "structure": {"cell": {"a": 5.694, "b": 4.956, "c": 7.945}, "sites": [["Ca", "4c", 0.2404, 0.25, 0.0848], ["C", "4c", 0.0866, 0.25, 0.7377], ["O", "4c", 0.0972, 0.25, 0.5769], ["O", "8d", 0.0884, 0.0258, 0.8195]], "relaxed_in": "r²SCAN", "starting_structure": "a measured one from the Crystallography Open Database"}, "values": {"host_band_gap_eV": 6.22, "stable_charges": null, "transition_levels": [{"charges": "+1/0", "above_valence_band_eV": null, "below_conduction_band_eV": null}], "formation_energy_with_fermi_level_at_valence_band_top_eV": {"+1": -2.31, "0": null}, "formation_energy_with_fermi_level_in_mid_gap_eV": 0.79, "growth_for_these_energies": {"favours_the_defect": "most", "chemical_potentials_from_elements_at_0_K_eV": {"Li": -1.77}, "in_equilibrium_with": ["elemental C", "solid CaO from the Materials Project", "solid Li₂CO₃ from the Materials Project"]}, "unpaired_electrons": {"+1": 0, "0": 1}}, "ground_state": {"method": "r²SCAN", "program": "our DFT code", "energy_above_hull_meV_per_atom": 0, "magnetic_order": "none"}, "notes_on_the_results": {"notes": ["Aligned by the mean electrostatic potential, HSE06's valence-band top lies 0.87 eV below r²SCAN's, and its conduction-band bottom 0.48 eV above r²SCAN's, whose gap is 4.86 eV with the supercell's settings. Unless it is said below, a deep level stays put while those edges move, so its depth changes by that edge's shift.", "At a charge of +1, it has 3 O at 1.76 to 1.87 Å. At a charge of −1, it has 4 O at 1.83 to 1.90 Å. At a charge of 0 the defect has the localised electron. 40% of its orbital is on one C, with 47% in all on three O nearby. The C's 3 bonds to O, of 1.29 Å, lengthen by 0.08 Å. The C moves 0.34 Å out of the plane of those three.", "From its element at 0 K, whatever else that would form, it costs 1.78 eV less.", "The following capture's numbers are only for information, and aren't settled, since the energy of one of its two charges isn't. At a charge of 0 the defect can capture a hole from the valence-band top, which frees 4.45 eV. The atoms then move, by 2.2 amu^½ Å in mass-weighted distance, and give 2.38 eV to phonons, so the emission peaks at 2.07 eV. Of that relaxation, 0.46 eV is the correction for the cell's size, mostly for the ions' polarisation beyond it. The motion and its forces are only those within the cell. By the forces that set off that motion, the phonons' mean energy is 99 meV, and so the Huang–Rhys factor is 24. That makes the band 1.15 eV wide at half its height in the cold, and 1.17 eV at 300 K. The two states' parabolas cross 0.45 eV up, which is the classical barrier to capture without light. Any error in HSE06's gap passes into these energies.", "At a charge of −1 the defect has more electrons than its kind usually holds. The extra electrons may be trapped on the host's atoms beside it, and no run shows whether they would be lower if trapped far away.", "At a charge of 0 the electron is loosely trapped. In our tests such ones came out up to 1.1 eV deeper than in HSE06, so that charge's energy and levels aren't settled. A charge more negative than 0 would be unusual for this defect, and isn't counted. Whether a charge more negative than 0 is stable isn't known, since that turns on an energy that this method can't give.", "These numbers aren't settled, and are only for information. The charges that came out stable are +1, 0 and −1. With the Fermi level at the valence-band top, the formation energy came out at 2.14 eV at a charge of 0 and 6.74 eV at −1. A localised carrier's energy is from an orbital of the distorted cell without it, and moves with its band edge from r²SCAN to HSE06. Counted from the valence-band top, the runs put the level (+1/0) at 4.45 eV and the level (0/−1) at 4.60 eV.", "O₂ is taken as no richer than at 1000 K and 1 bar, and all else is at 0 K. With the Fermi level less than 2.31 eV above the valence-band top its energy is below zero, so it would form until it had pushed the Fermi level back."], "on_the_method": {"known_error": "This sort of defect wasn't checked systematically, but donors' levels deeper than 0.1 eV were 0.4 eV from measured ones on average, and anion vacancies' 0.6 eV; formation energies were 0.5 eV off for Schottky and Frenkel pairs, nearly all in halides, and a like calculation of neutral oxygen vacancies was 0.8 eV off."}}, "run_times": {"this_property": ["Our DFT code, r²SCAN single point (20 atoms, 54 k-points): 15 s on 4 vCPUs (Intel Xeon).", "Our DFT code, HSE06 single point with band energies (20 atoms, 24 k-points, bands at 1 k-point): 47 s on 16 vCPUs (Intel Xeon).", "Our DFT code, r²SCAN single point with band energies (20 atoms, 90 k-points, bands at 4 k-points): 27 s on 4 vCPUs (Intel Xeon).", "Our DFT code, r²SCAN DFPT Γ-point phonons, permittivity and Born charges with their ground state (20 atoms, 54 k-points, further k-points of its own for the field's response): 48 s on 16 vCPUs (Intel Xeon).", "pydefect, finite-size charge corrections, 15 runs: 2 to 4 s each on 4 vCPUs, summing to 39 s.", "Its runs, timed or not, include those on the perfect crystal, and any on an element, but not those behind its hull of competing phases."]}}